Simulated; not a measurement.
{"step": "CH3CO* → CH3C* + O*", "face": "Ir(111)", "about": "Part of a network of reactions for the thermal atomic layer deposition of Ir on itself. The slab was cut from the crystal at rev-vdW-DF2's lattice (a = 3.859 Å), and is 11.1 Å thick, with its lowest 67% of atoms held. In rev-vdW-DF2's tests of this slab with Cl, CO and an adatom, a finer k-mesh than the energies' moved an energy of adsorption by up to 0.02 eV (1.0%), a wider cell (where the site was the same) by 0.05 eV (2.3%), and more held layers by 0.06 eV (2.9%), where the percentages are of those energies' mean size.", "method": "Plane-wave PAW DFT in our DFT code. rev-vdW-DF2 made the structures and vibrations, from starts that learned potentials proposed, and r²SCAN+rVV10, optB88-vdW and RPBE are single points on those structures. optB88-vdW is close kin to rev-vdW-DF2, so their agreement shows little, and RPBE has no dispersion, so it binds large fragments too weakly. A star marks what is adsorbed. Each fragment is alone in its cell on a clean face, where a film that grows is crowded and rough. Energies are electronic, with no zero-point energy unless they say so. The slab is Ir96, with its lowest 64 atoms held, in a cell of 1.03 nm² by 27.5 Å, with a dipole correction. Its k-mesh is 2×2 shifted for structures and 3×3 shifted for energies, which are extrapolated from a Gaussian smearing of 0.2 eV. Each energy had a search for lower electronic states. rev-vdW-DF2's also tested for a magnet, and the other methods have spin only where it found one. Wavenumbers are with the slab held still, so by the reduced mass the stretch of a bond to one of its atoms is too low, by up to about half where that atom is much the lighter. Reactants and products are each at their lowest found, and apart, from runs that aren't among those timed here. Atoms count as bonded within 1.22 times the sum of their covalent radii plus 0.1 Å, and hollows of different stacking aren't told apart.", "search": "The learned potential PET-MAD began 18 scans and 40 guesses with the bonds half made, and refined the lowest, which it also tried at 24 other places. DFT tried 3 of the lowest paths, and a lower one may exist. Moves between sites and conformers are taken to be faster than the step. One calculator jumped between all these structures, which is the likely cause of any warning on its trajectory's energy.", "known_errors": ["Against 15 barriers of small molecules on Ru, Rh, Ir and NiAl, derived from measurements (three are those of functionals that match molecular beams, one of them RPBE), the mean absolute error was 0.41 eV (46% of the mean size) in rev-vdW-DF2, 0.50 (55%) in r²SCAN+rVV10, 0.35 (39%) in optB88-vdW and 0.16 (18%) in RPBE. On average rev-vdW-DF2 put the 7 from the gas 0.56 eV (77%) too low, the 5 splittings on the surface 0.29 eV (31%) too low and the 3 recombinations 0.28 eV (22%) too high. In rev-vdW-DF2, 29 differences between them of over 0.2 eV (0.87 on average) were 58% off, and 86% had the right sign. So rev-vdW-DF2 missed our pass mark (0.2 eV and 25%, with differences under 50% off and 85% right in sign). RPBE met it. Trends between faces are barely tested. No measured case had a halogen, a precursor or a large ligand, or was on Mo or a silicide.", "A random 162 steps were searched again on PET-MAD alone, about three times as hard and from another seed. In rev-vdW-DF2 its top was over 0.1 eV lower (about 14% of a typical barrier) in 24, and that much higher in 11. Only 10 of the lower ones were converged saddles that lead to the products, and those were at most 0.5 eV lower.", "As a test of the program alone, VASP made r²SCAN+rVV10 single points on the same structures for 1099 steps of smaller fragments without spin. Its barriers differed from our DFT code's by a mean 0.004 eV (0.6% of their mean size), and by at most 0.03."], "outcome": "The top is a saddle that was converged on DFT's forces, with a negative curvature along its mode. DFT relaxations from its two sides gave the structures before and after it. Those could stop at 0.05 eV/Å, so either may be a shelf and no true minimum.", "top_above_the_reactants_eV": {"rev-vdW-DF2": 1.46, "r²SCAN+rVV10": 1.54, "optB88-vdW": 1.51, "RPBE": 1.62, "range": "0.16 eV, 10% of their mean size (0.08 eV without RPBE)"}, "reaction_energy_eV": {"rev-vdW-DF2": -0.2, "r²SCAN+rVV10": -0.24, "optB88-vdW": -0.13, "RPBE": -0.02, "range": "0.22 eV, 149% of their mean size (0.11 eV without RPBE)", "signs": "too near zero to tell"}, "rates": {"about": "By transition-state theory, at kT/h over the highest in free energy of the top and the two sides, with no tunnelling, diffusion or count of equivalent paths. Where two fragments meet, a constant is per site, and is to be multiplied by both coverages. The adsorbate's atoms vibrate harmonically on a rigid slab, with imaginary modes and those under 50 cm⁻¹ raised to that, which understates the entropy of what is loosely bound.", "°C": [200, 300, 400], "forward": {"rev-vdW-DF2_zero_point_change_to_the_top_eV": -0.07, "rev-vdW-DF2_prefactor_over_the_top_at_300_°C_per_s": "1.8e+12", "log10_rate_constant_per_s": {"rev-vdW-DF2": [-2.6, 0.0, 1.9], "r²SCAN+rVV10": [-3.4, -0.6, 1.3], "optB88-vdW": [-3.2, -0.4, 1.5], "RPBE": [-4.3, -1.3, 0.7], "range": [1.7, 1.3, 1.2], "range_without_RPBE": [0.8, 0.6, 0.6]}}, "backward": {"rev-vdW-DF2_zero_point_change_to_the_top_eV": -0.02, "rev-vdW-DF2_prefactor_over_the_top_at_300_°C_per_s": "9.7e+12", "log10_rate_constant_per_s": {"rev-vdW-DF2": [-4.5, -1.4, 0.7], "r²SCAN+rVV10": [-5.7, -2.4, -0.1], "optB88-vdW": [-4.3, -1.2, 0.9], "RPBE": [-4.3, -1.2, 0.9], "range": [1.4, 1.2, 1.0], "range_without_RPBE": [1.4, 1.2, 1.0]}}}, "in_rev-vdW-DF2": {"apart": {"CH3CO*": "C to 1 Ir; O to 1 Ir", "CH3C*": "C to 3 Ir", "O*": "O to 3 Ir"}, "along_the_path": {"before": {"eV_against_the_top_on_the_structures_mesh": -1.2, "parting_C5–O6_Å": 1.32, "bonded": "C to 2 Ir; O to 1 Ir"}, "top": {"eV_against_the_top_on_the_structures_mesh": 0.0, "parting_C5–O6_Å": 1.9, "bonded": "C to 2 Ir; O to 2 Ir"}, "after": {"eV_against_the_top_on_the_structures_mesh": -1.53, "parting_C5–O6_Å": 2.9, "bonded": "C to 3 Ir; O to 3 Ir"}}, "at_the_top": {"bonds_to_the_slab_Å": {"C5–Ir(s)": [1.94, 2.03], "O6–Ir(s)": [2.0, 2.12]}, "own_bonds_Å": {"C1–H2": 1.1, "C1–H3": 1.1, "C1–H4": 1.1, "C1–C5": 1.48}, "bader_charge_e": -0.68, "bader_charges_e": {"C1": 0.06, "H2": 0.05, "H3": 0.05, "H4": 0.05, "C5": -0.17, "O6": -0.72}, "work_function_eV": {"clean": 5.75, "with_it": 5.23}, "d_band_centre_of_the_bonded_atoms_when_clean_eV": -2.13, "largest_move_of_a_slab_atom_Å": 0.18, "wavenumbers_cm-1": "495i 125 161 171 270 311 427 462 523 949 982 1147 1331 1390 1398 2935 2997 3016", "structure_Å": "C1 0.00 0.00 2.97; H2 0.39 -1.02 3.07; H3 0.66 0.68 3.53; H4 -1.01 0.04 3.39; C5 0.00 0.37 1.53; O6 -0.94 2.03 1.59; Ir(s) 1.30 0.60 0.11; Ir(s) -1.50 0.57 0.17; Ir(s) -0.12 3.02 0.06"}}, "run_times": ["a search for a fragment's poses with the learned potential PET-MAD (102 atoms): 263 s on 16 vCPUs (AMD EPYC).", "a search for a step's saddles with the learned potential PET-MAD (102 atoms): 545 s on 16 vCPUs (AMD EPYC).", "rev-vdW-DF2 search for a saddle and its ends in our DFT code, with the learned potential PET-MAD choosing the steps (102 atoms): 969 s on 16 vCPUs (AMD EPYC).", "rev-vdW-DF2 relaxation of a slab in our DFT code (96 atoms): 58 s on 16 vCPUs (AMD EPYC).", "rev-vdW-DF2 single point on a slab in our DFT code, with a search for lower electronic states, 3 runs (96 to 102 atoms): 30 to 468 s each on 16 vCPUs (AMD EPYC).", "r²SCAN+rVV10 single point on a slab in our DFT code, with a search for lower electronic states, 2 runs (96 to 102 atoms): 206 s each on 16 vCPUs (AMD EPYC).", "optB88-vdW single point on a slab in our DFT code, with a search for lower electronic states, 2 runs (96 to 102 atoms): 52 to 73 s each on 16 vCPUs (AMD EPYC).", "RPBE single point on a slab in our DFT code, with a search for lower electronic states, 2 runs (96 to 102 atoms): 39 to 72 s each on 16 vCPUs (AMD EPYC).", "rev-vdW-DF2 force constants of an adsorbate by finite differences in our DFT code (102 atoms): 915 s on 16 vCPUs (AMD EPYC)."]}